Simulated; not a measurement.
{"formula": "CsBaFe3F12", "space_group": "C2/c", "property": "electric field gradients and quadrupole couplings", "method": {"name": "r²SCAN+U (U = 2.5 eV on Fe)", "program": "dft", "known_error": "In our tests on 74 crystals, none a known magnet or with a U, 83 quadrupole couplings lay typically 10% from the measured ones, but small ones can be far off, and in four salts with nearly degenerate d orbitals Fe's Mössbauer splittings were mostly 1.6 to 3 times too large."}, "notes": ["The gradients are for atoms at rest. Vzz is the tensor's principal value of largest size. A coupling is the size of eQVzz/h, for the isotope's tabulated quadrupole moment Q (Stone, IAEA, INDC(NDS)-0833, 2021). A site's number counts its element's sites in the structure's order.", "The gradients are those of the magnetic state, whose order, uneven filling of the orbitals or slight distortion can give a site a gradient or an asymmetry that the structure's symmetry forbids. Where it makes a site's atoms differ, the largest is given. An NQR line leaves out the hyperfine field of that order, which would split it.", "The remaining notes are on the crystal's structure and ground state.", "A non-collinear magnetic order, of which none was calculated, may be lower.", "In our tests on five chlorides and bromides, the gap in r²SCAN with a U was up to 1.5 eV too narrow. We have tested no fluoride, whose gap may be several eV too narrow.", "r²SCAN+U can choose the wrong magnetic order, or give one to a crystal that really has none."], "values": {"sites": {"Cs": {"Vzz_1e21_V_per_m2": 3.28, "asymmetry": 0.51, "isotope": "133Cs", "quadrupole_coupling_size_MHz": 0.272, "highest_NQR_line_MHz": 0.057}, "Ba": {"Vzz_1e21_V_per_m2": -9.96, "asymmetry": 0.15, "Vzz_axis": "at 37° to its shortest bond (to F)", "isotope": "137Ba", "quadrupole_coupling_size_MHz": 56.8, "highest_NQR_line_MHz": 28.5}, "Fe1": {"Vzz_1e21_V_per_m2": -6.18, "asymmetry": 0.29}, "Fe2": {"Vzz_1e21_V_per_m2": -7.2, "asymmetry": 0.14}, "Fe3": {"Vzz_1e21_V_per_m2": -7.47, "asymmetry": 0.07}, "F1": {"Vzz_1e21_V_per_m2": 10.1, "asymmetry": 0.29}, "F2": {"Vzz_1e21_V_per_m2": 9.97, "asymmetry": 0.42}, "F3": {"Vzz_1e21_V_per_m2": 5.99, "asymmetry": 0.25}, "F4": {"Vzz_1e21_V_per_m2": 5.89, "asymmetry": 0.41}, "F5": {"Vzz_1e21_V_per_m2": 8.12, "asymmetry": 0.56}, "F6": {"Vzz_1e21_V_per_m2": 10.3, "asymmetry": 0.27}, "F7": {"Vzz_1e21_V_per_m2": 10.2, "asymmetry": 0.24}, "F8": {"Vzz_1e21_V_per_m2": 6.77, "asymmetry": 0.38}, "F9": {"Vzz_1e21_V_per_m2": 6.74, "asymmetry": 0.35}, "F10": {"Vzz_1e21_V_per_m2": 6.57, "asymmetry": 0.48}, "F11": {"Vzz_1e21_V_per_m2": 10.0, "asymmetry": 0.32}, "F12": {"Vzz_1e21_V_per_m2": 8.93, "asymmetry": 0.45}, "F13": {"Vzz_1e21_V_per_m2": 5.78, "asymmetry": 0.16}}}, "structure": {"cell": {"a": 17.507, "b": 10.051, "c": 14.968, "beta": 124.74}, "sites": [["Cs", "8f", 0.1161, 0.1027, 0.4668], ["Ba", "8f", 0.1291, 0.3684, 0.0009], ["Fe", "8f", 0.0923, 0.1829, 0.7241], ["Fe", "8f", 0.098, 0.4452, 0.2356], ["Fe", "8f", 0.2234, 0.1312, 0.2728], ["F", "4e", 0, 0.3878, 0.25], ["F", "4e", 0, 0.8745, 0.25], ["F", "8f", 0.001, 0.1634, 0.9257], ["F", "8f", 0.02, 0.4091, 0.0845], ["F", "8f", 0.0457, 0.3702, 0.6993], ["F", "8f", 0.1249, 0.0031, 0.2327], ["F", "8f", 0.1442, 0.2646, 0.2747], ["F", "8f", 0.1749, 0.1577, 0.126], ["F", "8f", 0.1729, 0.5016, 0.3803], ["F", "8f", 0.1773, 0.2023, 0.8777], ["F", "8f", 0.1803, 0.2361, 0.6909], ["F", "8f", 0.1956, 0.4832, 0.2122], ["F", "8f", 0.2221, 0.3981, 0.578]], "relaxed_in": "r²SCAN+U (U = 2.5 eV on Fe)", "starting_structure": "a measured one from the Crystallography Open Database"}, "ground_state": {"method": "r²SCAN+U", "program": "dft", "energy_above_hull_meV_per_atom": 2, "magnetic_order": "antiferromagnetic"}, "notes_on_the_results": {"notes": ["Among the atoms of Ba, Vzz lies along 2 different directions."]}, "run_times": {"this_property": ["r²SCAN+U single point with electric field gradients (136 atoms, 24 k-points, spin-polarised): 7.7 min on 32 vCPUs (AMD EPYC)."]}}